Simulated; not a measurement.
{"formula": "Sr2CdAs2", "space_group": "Cmc2_1", "property": "lattice thermal conductivity", "of": {"temperature_K": 600}, "method": {"name": "the phonons' Boltzmann equation with three-phonon, four-phonon and isotope scattering, and wave-like tunnelling between branches, on forces from r²SCAN+rVV10", "program": "The DFT code, phono3py 4.13 and FourPhonon 1.3, with our own scripts for the force constants", "known_error": "In our test of r²SCAN near 300 K on 44 crystals that are bonded in three dimensions, it lay typically 13% above single crystals' measured values and 50% above polycrystals', and one in ten was off by a factor of 2."}, "notes": ["The conductivity is a mean over directions, for the perfect lattice as it is at 0 K, whether or not that survives to this temperature.", "The force constants were fitted to the forces in 142 randomly displaced supercells, with Born charges found by perturbation theory with r²SCAN.", "The strongest bonds set the cubic forces' share, which says little of a loosely held atom.", "The carriers' medians are weighted by the heat that each mode carries, and that of the free path needn't be the product of the other two. These medians follow whichever modes still carry the heat, so more scattering can raise them.", "Branches are counted from the lowest at each wavevector.", "The phonons' mesh has 810 wavevectors, and a listed mode's share of the heat is that of all its equivalent wavevectors together. The modes nearest Γ also stand for the longer waves that the mesh misses, so their shares, and those of the lowest frequencies, depend on the mesh.", "Tunnelling between branches is in the conductivity, and is left out of the shares of the heat and of the medians.", "An element's sites are numbered in the order in which the structure lists them.", "Wavevectors q are in the reciprocal axes of the conventional cell. After ≡ comes the shortest equivalent one."], "caution": "The crystal's structure or ground state is in some doubt; see the notes after the results.", "values": {"conductivity_W_per_m_K": 1.1, "conductivity_by_axis_W_per_m_K": {"a": 1.4, "b": 0.8, "c": 1.0}, "isotopically_pure_conductivity_W_per_m_K": 1.1, "conductivity_in_100_nm_grains_W_per_m_K": 0.87, "conductivity_by_axis_within_one_100_nm_grain_W_per_m_K": {"a": 1.1, "b": 0.64, "c": 0.81}, "frequency_below_which_heat_is_carried_in_100_nm_grains_cm-1": {"50%": 41, "90%": 119}, "percent_of_heat_by_the_lowest_three_branches_in_100_nm_grains": 72, "lattice_thermal_diffusivity_mm2_per_s": 0.73, "isochoric_heat_capacity_MJ_per_m3_K": 1.44, "heat_carriers": {"median_free_path_nm": 16, "median_speed_km_per_s": 2.0, "median_lifetime_ps": 6.3, "percent_of_heat_capacity_that_carries_half_the_heat": 0.75}, "frequency_below_which_heat_is_carried_cm-1": {"50%": 36, "90%": 110}, "percent_of_heat_by_frequency_cm-1": {"0 to 20": 20, "20 to 40": 37, "40 to 60": 21, "60 to 80": 6, "80 to 100": 4, "100 to 120": 5, "120 to 140": 4, "over 140": 4}, "percent_of_heat_by_branch": {"1": 27, "2": 23, "3": 28, "4": 2, "5": 2, "6": 2, "7 to 30": 17}, "modes_that_carry_the_most_heat": [{"branch": 3, "at": "q = (1/15, 0, 0)", "equivalent_wavevectors": 2, "frequency_cm-1": 22, "speed_km_per_s": 4.3, "lifetime_ps": 26, "percent_of_heat": 3.2}, {"branch": 3, "at": "q = (0, 0, 1/9)", "equivalent_wavevectors": 2, "frequency_cm-1": 16, "speed_km_per_s": 3.2, "lifetime_ps": 45, "percent_of_heat": 2.9}, {"branch": 3, "at": "q = (1/15, 0, 1/9)", "equivalent_wavevectors": 4, "frequency_cm-1": 29, "speed_km_per_s": 4.2, "lifetime_ps": 14, "percent_of_heat": 2.9}, {"branch": 3, "at": "q = (0, 1/3, 1/9)", "equivalent_wavevectors": 4, "frequency_cm-1": 31, "speed_km_per_s": 3.6, "lifetime_ps": 14, "percent_of_heat": 2.5}, {"branch": 2, "at": "q = (1/15, 1/3, 1/9)", "equivalent_wavevectors": 8, "frequency_cm-1": 23, "speed_km_per_s": 2.3, "lifetime_ps": 18, "percent_of_heat": 2.2}, {"branch": 3, "at": "q = (0, 1/3, 0)", "equivalent_wavevectors": 2, "frequency_cm-1": 25, "speed_km_per_s": 3.8, "lifetime_ps": 17, "percent_of_heat": 2.2}, {"branch": 1, "at": "q = (1/15, 0, 1/9)", "equivalent_wavevectors": 4, "frequency_cm-1": 15, "speed_km_per_s": 2.0, "lifetime_ps": 45, "percent_of_heat": 2.1}, {"branch": 3, "at": "q = (1/15, 1/3, 1/9)", "equivalent_wavevectors": 8, "frequency_cm-1": 39, "speed_km_per_s": 3.9, "lifetime_ps": 5.3, "percent_of_heat": 1.9}], "heat_capacity_weighted_anharmonic_linewidth_percent_of_frequency": 4.0, "cubic_forces_at_classical_thermal_displacements_percent_of_harmonic": 26, "four_phonon_percent_of_heat_carrying_phonons_scattering": 9, "tunnelling_percent_of_conductivity": 17}, "structure": {"cell": {"a": 4.446, "b": 16.887, "c": 7.595}, "sites": [["Sr", "4a", 0, 0.0344, 0], ["Sr", "4a", 0, 0.203, 0.3416], ["Cd", "4a", 0, 0.4044, 0.1565], ["As", "4a", 0, 0.1752, 0.7485], ["As", "4a", 0, 0.437, 0.7938]], "relaxed_in": "r²SCAN+rVV10", "starting_structure": "a measured one from the Crystallography Open Database"}, "ground_state": {"method": "r²SCAN+rVV10", "program": "dft", "energy_above_hull_meV_per_atom": 0, "magnetic_order": "none"}, "notes_on_the_results": {"notes": ["The conductivity would be 8% higher without four-phonon scattering, and unchanged in the relaxation-time approximation.", "Our own correction for the longest sound waves, which phono3py's mesh samples poorly, gives 11% of the conductivity.", "The grains' walls are taken to scatter every phonon. The conductivity in grains includes 0.18 W/(m K) of tunnelling, which was calculated again with the walls' scattering added to the modes' widths. The values by axis within one grain include tunnelling.", "Tunnelling isn't calculated again for the mean values without four-phonon scattering and with one isotope of each element, but is held at 0.18 W/(m K).", "By the fitted force constants, the lowest optical mode at Γ is 69 cm⁻¹, moving the atoms mostly along b, with 49% of its kinetic energy on Cd, 31% on As (17% on As1 and 14% on As2) and 21% on Sr (19% on Sr2); and the lowest mode of the waves that double the cell, at q = (1, 0, 1/2) ≡ (0, 1, 1/2), is 33 cm⁻¹, with 46% of its kinetic energy on Sr (33% on Sr2 and 13% on Sr1), 31% on As (24% on As1) and 23% on Cd. Under 40 cm⁻¹ the fit can be off by tens of cm⁻¹, and can hide a weak instability. A mode can be low because its atoms are heavy, so these shares needn't show which atom is held most loosely.", "A separate calculation of its harmonic spectrum, by frozen waves, found no imaginary mode at its own wavevectors.", "The remaining notes are on the crystal's structure and ground state.", "At its size, the gap in r²SCAN+rVV10 is typically 20 to 40% too narrow, by our tests, and can be under half the real one."]}, "run_times": {"this_property": ["Drawing of randomly displaced supercells: 1 s on 4 vCPUs (AMD EPYC).", "r²SCAN+rVV10 single point, 146 runs: from 6 s (40 atoms, 8 k-points) to 34 s (50 atoms, 8 k-points) on 16 vCPUs, summing to 35 min.", "r²SCAN DFPT permittivity and Born charges with their ground state (10 atoms, 80 k-points, 640-point k-mesh for the density and further k-points of its own for the field's response): 2.4 min on 16 vCPUs (AMD EPYC).", "phono3py and FourPhonon, phonon Boltzmann transport with three-phonon scattering and randomly sampled four-phonon processes, after a fit of force constants to given forces (10 atoms, 810 three-phonon q-points): 2.8 min on 16 vCPUs (Intel Xeon).", "Together these used 11 vCPU-hours."]}}